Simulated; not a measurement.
{"material": "amorphous B₅₀Si₅₀ oxynitride with 30% N", "nominal_atomic_percent": {"B": 19.83, "N": 18.1, "O": 42.24, "Si": 19.83}, "how_its_cells_were_made": "The learned potential PET-MAD-S 1.6 cooled 6 melts of about 100 atoms (starting temperature 4100 to 4500 K) at 110 to 120 K/ps, with its pressure corrected to DFT's, to 45% of their starting temperature, and then to 300 K in a few ps. VASP, in r²SCAN+rVV10 without spin, then relaxed each glass's atoms and volume at 0 K. Springs kept the hot anions from pairing. So fast a quench leaves more disorder than a real glass has, and the composition may really crystallise or unmix.", "caution": "Some of these results are doubtful; see the notes after them.", "cell": "Number 2 of 6. One cell's values scatter about the glass's.", "atoms_in_the_cell": {"B": 20, "N": 18, "O": 43, "Si": 20}, "structure": {"method": "A learned potential's quench, last relaxed in r²SCAN+rVV10 by our DFT code.", "cubic_cell_side_angstrom": 11.0, "positions_angstrom": {"B": [[8.09, 5.56, 3.37], [0.03, 3.75, 5.2], [4.77, 9.91, 2.22], [6.07, 5.27, 3.34], [1.83, 2.39, 4.3], [5.97, 2.13, 6.18], [4.55, 9.54, 8.52], [4.69, 3.23, 7.8], [1.76, 6.31, 9.27], [8.78, 9.01, 2.8], [0.7, 1.1, 5.7], [6.89, 9.86, 8.54], [7.32, 1.16, 8.21], [3.69, 5.37, 7.91], [5.73, 10.19, 10.79], [5.81, 8.56, 6.78], [5.02, 4.59, 5.84], [2.82, 4.91, 0.02], [4.3, 5.47, 1.62], [3.57, 6.54, 5.72]], "N": [[0.6, 2.44, 5.08], [7.36, 4.44, 2.99], [3.46, 10.46, 8.36], [3.11, 7.46, 4.95], [8.97, 7.43, 8.45], [2.05, 1.62, 9.44], [4.13, 5.56, 6.53], [5.71, 9.78, 9.37], [5.73, 8.41, 5.39], [5.46, 3.46, 6.61], [4.64, 9.83, 0.73], [0.27, 10.95, 4.93], [4.79, 0.34, 2.51], [0.66, 6.91, 2.26], [1.7, 5.76, 10.61], [5.13, 4.78, 4.41], [1.59, 0.92, 6.84], [7.63, 9.03, 3.39]], "O": [[1.39, 9.69, 2.79], [1.31, 3.7, 7.77], [10.96, 4.75, 1.55], [7.79, 10.86, 8.47], [2.93, 6.29, 8.52], [0.38, 4.68, 4.23], [10.2, 6.66, 10.79], [7.26, 1.96, 9.31], [9.3, 2.77, 2.18], [10.76, 0.65, 2.25], [4.47, 1.15, 10.5], [2.68, 3.57, 0.21], [4.47, 8.98, 3.16], [4.02, 5.51, 0.3], [0.32, 2.38, 0.4], [7.08, 2.64, 0.78], [9.99, 4.88, 8.79], [6.79, 10.99, 0.18], [9.95, 8.99, 2.26], [3.48, 10.11, 5.56], [5.5, 5.76, 2.14], [3.27, 4.99, 2.45], [7.08, 1.74, 3.18], [2.76, 3.36, 4.48], [9.09, 1.08, 0.18], [4.45, 1.91, 8.07], [2.06, 1.28, 3.52], [6.89, 1.44, 6.94], [10.5, 2.24, 8.16], [4.08, 4.21, 8.53], [4.68, 2.8, 2.75], [7.03, 8.94, 7.44], [0.06, 8.29, 4.56], [9.35, 6.01, 3.35], [8.2, 7.53, 5.72], [7.03, 6.42, 3.86], [2.5, 1.01, 1.0], [9.7, 9.39, 6.58], [4.69, 8.57, 7.54], [1.33, 9.26, 6.78], [10.2, 4.15, 6.22], [5.43, 1.52, 5.07], [0.67, 6.85, 8.66]], "Si": [[8.69, 8.22, 7.09], [5.49, 1.55, 3.44], [10.12, 1.73, 1.25], [7.69, 2.95, 2.27], [7.16, 7.95, 4.55], [3.61, 1.02, 9.12], [0.86, 0.16, 3.32], [3.91, 3.98, 3.54], [4.11, 8.78, 4.75], [1.16, 2.05, 8.08], [10.64, 3.86, 7.76], [0.41, 6.08, 0.69], [1.86, 2.19, 0.04], [7.54, 1.4, 10.84], [0.08, 9.42, 5.74], [10.12, 6.52, 9.14], [10.86, 5.52, 2.98], [0.38, 8.42, 2.96], [2.5, 10.39, 6.87], [4.04, 0.48, 0.95]]}}, "density": {"method": "The volume that VASP's r²SCAN+rVV10 gave after the learned potential's quench.", "known_error": "It was 4% from the measured density (root mean square) in 45 oxide glasses and dense films.", "g_per_cm3": 2.14}, "thermal_conductivity": {"method": "Calculated by the harmonic theory of Allen and Feldman, in r²SCAN+rVV10 without spin, by our plane-wave PAW DFT code. That relaxed the cell's atoms again at its volume, to 0.003 eV/Å, and found its force constants by perturbation theory, at 500 eV and Γ. They were interpolated to 4×4×4 wavevectors, with the long-ranged forces of the Born charges. A mode's diffusivity sums its couplings to the others by the heat flux, and we gave that sum's delta function a Gaussian's standard deviation of 1.9 meV, which is four spacings of the lower half of the modes. The modes have Bose–Einstein statistics, and the structure is frozen at every temperature. Anharmonicity, the long free paths of sound waves, any electrons' heat and a film's interfaces are left out.", "known_error": "It usually reads low, and it failed its check on films. For about 55 bulk oxide glasses at room temperature, it gave a median 0.8 of the measured value, and 0.65 to 1.1 for eight in ten. About a quarter of those were measured as diffusivities, which we multiplied by our own heat capacities. For 19 oxide and nitride films the median was 0.8 too, but that range was 0.5 to 1.6, and it predicted the changes between one laboratory's films no better than assuming none. In–Zn and In–Ga–Zn oxides read 0.45 to 0.75, and no oxide of Hf or Zr could be checked. Other temperatures are nearly unchecked, and the cold values can be much lower still, as Si₃N₄'s was at 100 K.", "at_300_k_w_per_m_k": 0.795, "along_x_y_and_z_at_300_k_w_per_m_k": [0.755, 0.674, 0.957], "by_temperature_w_per_m_k": {"100 K": 0.356, "150 K": 0.513, "200 K": 0.631, "250 K": 0.723, "300 K": 0.795, "400 K": 0.902, "500 K": 0.973, "600 K": 1.02}}, "dielectric_response": {"method": "Perturbation theory in r²SCAN+rVV10 by our DFT code, on a shifted 2×2×2 mesh, with the ions' part from the harmonic modes at Γ. One soft mode can dominate that part in a cell.", "known_error": "These weren't themselves checked against measurements. In 356 oxide cells both constants were a median 2% above those of a method in VASP, whose static constant erred by about 25% against measured oxides. That one was 1.6 to 1.8 times too high for five of nine films with much La or Zr, and only 0.4 to 0.6 of the four highest measured constants, those of Nb₂O₅, SrTa₂O₆, LaLuO₃ and a bismuth borate.", "electronic_dielectric_constant": 2.47, "static_dielectric_constant": 4.14, "mean_born_charges_e": {"B": 2.07, "N": -1.9, "O": -1.64, "Si": 3.17}}, "notes_on_the_results": {"caution": ["In this cell, as last relaxed in r²SCAN+rVV10 by our DFT code, boron has only two neighbours within 2 Å at 2 of 20 sites. The learned potential's fast quench often leaves such atoms, which a real glass needn't have. In r²SCAN+rVV10, cells with them typically have a harmonic mode at 1,800 to 2,100 cm⁻¹, which cells without them lack."]}, "run_times": ["r²SCAN+rVV10 relaxation, perturbation theory with a field and Allen–Feldman sums in our DFT code (101 atoms): 409 s on 16 vCPUs (AMD EPYC)."]}